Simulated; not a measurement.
{"series": "Ru adatoms on Ir(111), under strain", "what_changes": "the biaxial strain", "about": "These values are gathered from the members' own records, and the series may have further members that aren't given here. A pair of members is compared in the methods that have both. The methods disagree on it if two put it in opposite orders, each by more than any stated margin, and it's otherwise too close to tell if one is within that margin. Signs are counted likewise. A percentage is null where the mean size is within the margin. Agreement between methods doesn't show that they're right.", "quantities": [{"quantity": "barrier for hopping, in the easiest direction, in eV", "methods_and_checks": [{"for": ["3% of biaxial compression", "1.5% of biaxial compression", "1.5% of biaxial tension", "3% of biaxial tension"], "about": "Plane-wave PAW in the DFT code. Sites and paths were searched on a learned potential that was corrected to each member's first method, and were converged in every semilocal one, while any hybrid's values are single points. A barrier for hopping is the highest saddle on the lowest route that was found from the adatom's lowest site to a copy of it, less that site's energy. On flat faces, mostly of metals, r²SCAN+rVV10's barriers have a median error of 26% against 87 measurements, which misses our mark of 20%. No strained, capped, alloyed or partly covered metal was among them."}, {"for": ["no strain"], "about": "Plane-wave PAW in the DFT code. Sites and paths were searched on a learned potential that was corrected to each member's first method, and were converged in every semilocal one, while any hybrid's values are single points. A barrier for hopping is the highest saddle on the lowest route that was found from the adatom's lowest site to a copy of it, less that site's energy. On flat faces, mostly of metals, r²SCAN+rVV10's barriers have a median error of 26% against 87 measurements, which misses our mark of 20%."}], "members": [{"member": "3% of biaxial compression", "r²SCAN+rVV10": 0.174, "PBEsol": 0.212, "RPBE": 0.186}, {"member": "1.5% of biaxial compression", "r²SCAN+rVV10": 0.21, "PBEsol": 0.269, "RPBE": 0.227}, {"member": "no strain", "note": "Its own record lists a doubt.", "r²SCAN+rVV10": 0.247, "PBEsol": 0.354, "RPBE": 0.278}, {"member": "1.5% of biaxial tension", "note": "Its own record lists a doubt.", "r²SCAN+rVV10": 0.295, "PBEsol": 0.5, "RPBE": 0.372}, {"member": "3% of biaxial tension", "note": "Its own record lists a doubt.", "r²SCAN+rVV10": 0.411, "PBEsol": 0.661, "RPBE": 0.523}], "agreement": {"margin": 0.02, "all methods": {"on_each_member's_sign": {"agree": 5, "disagree": 0}, "on_each_pair's_order": {"agree": 10, "disagree": 0}}, "PBEsol against r²SCAN+rVV10": {"on_each_member's_sign": {"agree": 5, "disagree": 0}, "on_each_pair's_order": {"agree": 10, "disagree": 0}, "mean_difference": 0.132, "mean_absolute_difference_as_percent_of_the_mean_size": 49.3, "mean_absolute_difference_in_changes_between_members_as_percent_of_their_mean_size": 102.0}, "RPBE against r²SCAN+rVV10": {"on_each_member's_sign": {"agree": 5, "disagree": 0}, "on_each_pair's_order": {"agree": 10, "disagree": 0}, "mean_difference": 0.0498, "mean_absolute_difference_as_percent_of_the_mean_size": 18.6, "mean_absolute_difference_in_changes_between_members_as_percent_of_their_mean_size": 46.5}}}, {"quantity": "adsorption energy, in eV", "methods_and_checks": ["Plane-wave PAW in the DFT code. Sites and paths were searched on a learned potential that was corrected to each member's first method, and were converged in every semilocal one, while any hybrid's values are single points. An adsorption energy is from the clean slab and the free atom, and is negative where the atom binds. Against 26 measured adsorption energies of metal atoms, nearly all on metals, r²SCAN+rVV10's median error is 26% (0.53 eV; always guessing the measured median gives 15%), and it binds too strongly in 21. That misses our mark of 10%."], "members": [{"member": "3% of biaxial compression", "r²SCAN+rVV10": -4.71, "PBEsol": -5.35, "RPBE": -4.074}, {"member": "1.5% of biaxial compression", "r²SCAN+rVV10": -4.844, "PBEsol": -5.509, "RPBE": -4.182}, {"member": "no strain", "note": "Its own record lists a doubt.", "r²SCAN+rVV10": -4.949, "PBEsol": -5.672, "RPBE": -4.303}, {"member": "1.5% of biaxial tension", "note": "Its own record lists a doubt.", "r²SCAN+rVV10": -5.108, "PBEsol": -5.931, "RPBE": -4.508}, {"member": "3% of biaxial tension", "note": "Its own record lists a doubt.", "r²SCAN+rVV10": -5.385, "PBEsol": -6.264, "RPBE": -4.818}], "agreement": {"margin": 0.02, "all methods": {"on_each_member's_sign": {"agree": 5, "disagree": 0}, "on_each_pair's_order": {"agree": 10, "disagree": 0}}, "PBEsol against r²SCAN+rVV10": {"on_each_member's_sign": {"agree": 5, "disagree": 0}, "on_each_pair's_order": {"agree": 10, "disagree": 0}, "mean_difference": -0.746, "mean_absolute_difference_as_percent_of_the_mean_size": 14.9, "mean_absolute_difference_in_changes_between_members_as_percent_of_their_mean_size": 39.4}, "RPBE against r²SCAN+rVV10": {"on_each_member's_sign": {"agree": 5, "disagree": 0}, "on_each_pair's_order": {"agree": 10, "disagree": 0}, "mean_difference": 0.622, "mean_absolute_difference_as_percent_of_the_mean_size": 12.4, "mean_absolute_difference_in_changes_between_members_as_percent_of_their_mean_size": 14.6}}}]}